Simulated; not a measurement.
{"property": "binding of a point defect to a dislocation", "host": "Ge", "host_structure": "diamond-cubic", "dislocation": "perfect screw dislocation", "burgers_vector": "1/2⟨110⟩, 4.02 Å long", "line": "⟨110⟩", "form": "glide set, reconstructed with a double period, which in r²SCAN lies 0.06 eV/Å above the lowest form found", "defect": "Pb in place of Ge", "series": ["Substitutes for Ge, and its vacancy, at the perfect screw dislocation (glide set) in Ge, by defect", "Pb in place of Ge at the dislocations of Ge, by dislocation", "Substitutional Pb at the perfect screw dislocation (glide set) in diamond-cubic elements, by host"], "definition": "The defect's energy in the perfect crystal less that at its best place found at the core, each over the same cell without it, so that a positive value means attraction. The defect is defined by the atoms added and removed, and may take any shape. The main value has the Fermi level 48% of the way up each method's own gap, which is about as near to the middle as the clean cores stay neutral in HSE06, and on each side the charge that HSE06 makes stable there, among those found. The cores' own bands keep their filling.", "cell": "A periodic cell of 576 atoms, 16.1 Å long along the line, has two straight dislocations of opposite sign. Each lies 20 Å from the nearest other, and the cell was strained to cancel its mean stress, except along the line. They were begun undissociated, and the cell is too small for widely split partials. One dislocation takes the defect.", "method": "Plane-wave PAW DFT in our DFT code, at 0 K, with no vibrations or spin–orbit coupling. Every run has a cutoff of 330 eV (the middle of its fade, and below the program's default for many elements), with our DFT code's larger frozen core for Ge, and Gaussian smearing of 0.01 eV. r²SCAN relaxed the structures, at its own lattice. The values in HSE06 and a dielectric-dependent r²SCAN hybrid (5.6% exact exchange, which is 1/ε∞ in r²SCAN) are single points on those. Each supercell's energy follows our DFT code's search for lower electronic states, magnetic ones included. The reference is a perfect supercell of 576 atoms with the same length along the line. Forces are under 0.02 eV/Å, at the k-point (¼, ¼, ¼). Charged cells have Kumagai and Oba's correction, with r²SCAN's static permittivity (a mean of 17.7), and the two cells are aligned by the potential at the atoms farthest from the cores. A charge counts only where our own test finds its carriers bound to the defect, and not spread through the cell or along a core. A carrier that only a hybrid's own relaxation would trap is missed.", "search": "At the core the learned potential PET-MAD made 63 relaxations, from unlike sites and from random leaps. At each charge of the main search another learned potential relaxed 42 starts. DFT relaxed 14 structures: the lowest of those and some sites picked for their strain or bonding, and at other charges its own lowest and some with a bond opened. The perfect crystal was searched likewise, with 3 in DFT.", "known_errors": "This kind of calculation missed its small check against measurements. In Si, r²SCAN binds neutral O 44% and neutral B 90% more strongly than measured, and neutral Au 53% more weakly, though measurements average over sites. A weaker check of sites, mostly against images of nitride alloys, passed with 9 of 10: in eight cases in GaN, AlN and diamond (four from one experiment) r²SCAN puts the solute on the observed side of the core, as its size alone would, and in GaN it picks the dislocation that gathers more Al, but not the one that gathers more Mg. Binding energies in other hosts, and the charge levels, are unchecked. In 15 repeats, a cell with 1.8 times the atoms changed r²SCAN's binding by 0.025 eV (3%) on average, and by up to 0.08 eV (20%) for a charged dopant in GaAs. In 5, a longer line changed it by 0.016 eV (1%) on average. In 29 random cases, two searches from different seeds, one twice as wide and neither with exchanges of atoms, gave main values within 0.05 eV in 25. For a vacancy and an interstitial in SiC they differed by 0.6 and 0.7 eV (19 and 66%). In 6 cases the energy at some charge differed by over 0.1 eV, so the other charges and the levels are less sure. On 67 bindings in 14 semiconductors, r²SCAN in VASP differed by 0.024 eV (2%) on average, and at most by 0.18 eV (43%), for Cu in InP. That leaves out five in which VASP ended in another spin state, and those in which it gave no value. In 58 tests of r²SCAN, PBEsol and RPBE on small cells, these settings gave forces within 0.5% of those at 600 eV with the default cores.", "doubts": ["Some of these results are doubtful; see the notes after them."], "charge": {"at_the_core": 0, "in_the_perfect_crystal": 0}, "binding_energy_eV": {"r²SCAN": 0.34, "HSE06": 0.32, "dielectric-dependent r²SCAN hybrid": 0.34}, "agreement": "All find attraction. They span 0.02 eV, or 6% of their mean size.", "by_charge": {"+2": {"r²SCAN at the core": "leaves holes in a band", "r²SCAN in the perfect crystal": "leaves holes in a band"}, "0": {"r²SCAN at the core": "4 Ge at 2.66–2.72 Å, 0.0 μB", "r²SCAN in the perfect crystal": "4 Ge at 2.64–2.65 Å, 0.0 μB", "binding_eV": {"r²SCAN": 0.34, "HSE06": 0.32}}, "−2": {"r²SCAN at the core": "leaves electrons in a band", "r²SCAN in the perfect crystal": "leaves electrons in a band"}}, "charge_levels": {"about": "Transitions between the charges that count, in eV above the perfect crystal's valence edge, so with no shallow, hydrogen-like ones. HSE06 has only the charges that r²SCAN makes stable in or near its gap, at the core or in the crystal. The core's are given only within the window in which the clean core stays neutral, as judged by the clean array's bands and by opening a bond to trap two carriers.", "r²SCAN": {"crystal's_gap": 0.34, "in_the_perfect_crystal": "none found", "window": [0.05, 0.15], "at_the_core": "none found", "binding_eV_with_the_Fermi_level_at_the_window's_ends": [0.34, 0.34]}, "HSE06": {"crystal's_gap": 0.77, "in_the_perfect_crystal": "none found", "window": [0.17, 0.42], "at_the_core": "none found", "binding_eV_with_the_Fermi_level_at_the_window's_ends": [0.32, 0.32]}}, "by_place": {"about": "r²SCAN's binding at each unlike place that it relaxed, with the charge 0 there and in the perfect crystal.", "columns": ["x from the core's middle (Å)", "y", "the clean site's volume (% over the crystal's)", "nearest atoms", "binding (eV)"], "rows": [[-2.8, -0.3, 5.4, "4 Ge at 2.66–2.72 Å", 0.34], [0.7, -2.8, 5.5, "4 Ge at 2.66–2.72 Å", 0.33], [0.7, -0.6, 5.5, "4 Ge at 2.64–2.81 Å", 0.32], [-0.8, 0.5, 5.3, "4 Ge at 2.63–2.81 Å", 0.32], [2.8, 2.7, 2.8, "4 Ge at 2.61–2.76 Å", 0.28], [1.4, 3.8, 2.8, "4 Ge at 2.59–2.74 Å", 0.11], [-9.8, -10.3, 0.3, "4 Ge at 2.64–2.65 Å", 0.03, "between the dislocations"], [-4.3, 0.5, -3.3, "4 Ge at 2.61–2.69 Å", -0.06]]}, "structures_in_r²SCAN": {"about": "Of the main states. Atoms are given in Å from the guest, with z along the line, and at the core y normal to {111}. The crystal's nearest neighbours are 2.46 Å apart. A Löwdin charge depends on its basis, and suits only a comparison of the two places.", "clean_core": {"period_ang": 8.03, "in_8.03_ang_of_line": {"rings_of_3_4_5_or_7_atoms": {"5": 4, "7": 8}, "atoms_without_their_four_usual_neighbours": {}}, "shortest_and_longest_bonds_ang": {"Ge–Ge": [2.4, 2.64]}, "least_and_greatest_bond_angle_deg": [92, 126]}, "at_the_core": {"ang_from_the_core's_middle": 2.9, "clean_site's_Voronoi_volume_percent_over_the_crystal's": 5.4, "clean_site's_neighbours": {"Ge": 4}, "electron's_potential_energy_at_the_clean_site_over_the_far_atoms'_eV": 0.01, "nearest_atoms": "4 Ge at 2.66–2.72 Å", "ang_off_its_site": 0.1, "host_atoms_that_moved_over_0.3_bonds": 0, "Lowdin_charge_e": 0.17, "moment_added_to_the_cell_muB": 0.0, "atoms": ["Pb 0.00 0.00 0.00", "Ge -1.32 0.84 2.15", "Ge -1.48 0.85 -2.09", "Ge 2.25 0.98 -1.13", "Ge 0.02 -2.62 0.74", "Ge 3.75 -0.25 0.36", "Ge 1.25 -3.36 -1.18", "Ge -0.21 -0.06 -3.92", "Ge -1.37 3.27 1.72", "Ge 2.17 3.36 -0.72", "Ge -2.32 -3.35 0.55", "Ge 0.01 -2.49 -3.32", "Ge -3.70 -0.07 -1.93", "Ge -3.59 -0.07 2.13", "Ge -0.22 -0.07 4.19", "Ge -1.37 3.29 -2.35", "Ge 2.02 0.89 -3.71", "Ge 0.98 3.97 1.43"]}, "in_the_perfect_crystal": {"nearest_atoms": "4 Ge at 2.64–2.65 Å", "ang_off_its_site": 0.0, "host_atoms_that_moved_over_0.3_bonds": 0, "Lowdin_charge_e": 0.17, "moment_added_to_the_cell_muB": 0.0, "relaxation_volume_from_the_cell's_pressure_ang3": 15.2, "atoms": ["Pb 0.00 0.00 0.00", "Ge 1.25 -0.88 2.15", "Ge 1.25 -0.88 -2.16", "Ge 0.00 2.64 0.00", "Ge -2.49 -0.88 0.00", "Ge 0.00 0.00 4.05", "Ge 0.00 0.00 -4.06", "Ge 3.52 0.00 2.03", "Ge 2.34 3.32 0.00", "Ge -3.53 0.00 2.03", "Ge -1.17 3.33 2.03", "Ge 3.52 0.00 -2.04", "Ge -2.35 -3.32 0.00", "Ge 1.18 -3.32 2.03", "Ge -3.52 0.00 -2.03", "Ge 1.18 -3.32 -2.04", "Ge -1.17 3.32 -2.03"]}}, "notes_on_the_results": {"doubts": ["With the guest replaced by Ge again, the dislocation relaxed up to 0.40 eV below the clean cell in r²SCAN. In every method such a fall is taken off the binding of each state whose core has changed in that way, which the main one's hasn't. A state that is only about halfway there is unsure by the whole fall, and a level includes any difference between its two charges' falls.", "In r²SCAN the clean cell would itself take up charge at that Fermi level, so the neutral line isn't the true reference there.", "Our DFT code warned of gap_may_close in HSE06 and the dielectric-dependent r²SCAN hybrid."]}, "run_times": ["r²SCAN relaxation of the host alone in the dipole's cell, with a search for lower electronic states, in our DFT code (576 atoms): 391 s on 32 vCPUs (AMD EPYC).", "a search of a defect's sites and shapes, with the learned potential PET-MAD, 2 runs (576 atoms): 124 to 252 s each on 16 vCPUs (AMD EPYC, Intel Xeon).", "r²SCAN relaxation of the defect in the dipole's cell, with a search for lower electronic states, in our DFT code, 14 runs (576 atoms): 29 to 45 s each on one H100.", "relaxations with a learned potential, and not DFT, 6 runs (576 atoms): 5 to 8 s each on one shared H100.", "r²SCAN relaxation of the host after the guest has left, in the dipole's cell, with a search for lower electronic states, in our DFT code (576 atoms): 28 s on one H100.", "HSE06 single point of the defect in the dipole's cell, with a search for lower electronic states, in our DFT code (576 atoms): 51 s on one H100.", "HSE06 single point of the host alone in the dipole's cell, with a search for lower electronic states, in our DFT code (576 atoms): 47 s on one H200.", "r²SCAN relaxation of carriers that the clean core traps, in the dipole's cell, with a search for lower electronic states, in our DFT code, 2 runs (576 atoms): 489 to 642 s each on 32 vCPUs (AMD EPYC).", "dielectric-dependent r²SCAN hybrid single point of the defect in the dipole's cell, with a search for lower electronic states, in our DFT code (576 atoms): 66 s on one H100.", "dielectric-dependent r²SCAN hybrid single point of the host alone in the dipole's cell, with a search for lower electronic states, in our DFT code (576 atoms): 63 s on one H100.", "r²SCAN relaxation of the host alone in the perfect supercell, with a search for lower electronic states, in our DFT code (576 atoms): 359 s on 32 vCPUs (AMD EPYC).", "r²SCAN relaxation of the defect in the perfect supercell, with a search for lower electronic states, in our DFT code, 3 runs (576 atoms): 28 to 33 s each on one H100.", "HSE06 single point of the defect in the perfect supercell, with a search for lower electronic states, in our DFT code (576 atoms): 51 s on one H100.", "HSE06 single point of the host alone in the perfect supercell, with a search for lower electronic states, in our DFT code (576 atoms): 46 s on one H200.", "dielectric-dependent r²SCAN hybrid single point of the defect in the perfect supercell, with a search for lower electronic states, in our DFT code (576 atoms): 65 s on one H100.", "dielectric-dependent r²SCAN hybrid single point of the host alone in the perfect supercell, with a search for lower electronic states, in our DFT code (576 atoms): 62 s on one H200."]}